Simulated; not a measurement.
{"formula": "HgSnF6", "space_group": "R-3", "property": "spin–orbit splittings at the band edges", "method": {"name": "r²SCAN with spin–orbit coupling", "program": "dft", "known_error": "In our tests on 11 semiconductors with no atom heavier than tellurium, r²SCAN's split-off energies were typically 5% under the measured ones (in Carrier and Wei, arXiv:cond-mat/0403409), while its gaps are usually too narrow, and its spin splittings have had only one test against measurement (Sakano et al., arXiv:1205.3005)."}, "notes": ["The bands, and so the gap, were made self-consistent with spin–orbit coupling, with no atom moved.", "The crystal has an inversion, which with time reversal keeps every level twofold, so no band's spins are split.", "The remaining notes are on the crystal's structure and ground state.", "The gap of a halide in r²SCAN is typically 25 to 35% too narrow, by our tests.", "With spin–orbit coupling a gap in r²SCAN is usually too narrow, so it needn't be nearer the real one than the gap without."], "structure": {"cell": {"a": 5.256, "c": 15.248}, "sites": [["Hg", "3a", 0, 0, 0], ["Sn", "3b", 0, 0, 0.5], ["F", "18f", 0.0013, 0.3058, 0.4243]], "relaxed_in": "r²SCAN", "starting_structure": "a calculated one from the Materials Project"}, "values": {"r²SCAN_gap_without_the_coupling_eV": 3.17, "r²SCAN_gap_with_the_coupling_eV": 3.02, "valence_top_at": "Γ", "conduction_bottom_at": "Γ", "valence_spin_splitting_meV": 0, "valence_spin_splitting_coefficient_α_eV_Å": 0, "conduction_spin_splitting_meV": 0, "conduction_spin_splitting_coefficient_α_eV_Å": 0}, "ground_state": {"method": "r²SCAN", "program": "dft", "energy_above_hull_meV_per_atom": 0, "magnetic_order": "none"}, "notes_on_the_results": {"notes": ["Without the coupling, neither edge is a threefold level that lies clear of the other bands, so no split-off energy is given."]}, "run_times": {"this_property": ["r²SCAN+SOC single point with band energies (8 atoms, 98 k-points, with a search for the band edges over many further k-points): 7 s on 16 vCPUs (AMD EPYC)."]}}